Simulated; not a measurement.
{"formula": "TmCoO3", "space_group": "Pnma", "property": "effective masses", "method": {"name": "r²SCAN+U without spin–orbit coupling or phonons, as the bare bands' conductivity masses, averaged over each edge's carriers at 300 K", "program": "Our DFT code and BoltzTraP2 26.3.1"}, "notes": ["A carrier's mass is the harmonic mean over directions.", "The distance to the next band is the least at one k-point, among the states within 0.1 eV of the edge.", "Real 4f levels, which are left out, can lie within the gap, and then take the place of a band edge.", "Coordinates of k are in the reciprocal axes of the conventional cell.", "The remaining notes are on the crystal's structure and ground state.", "Tm is calculated as trivalent, with its 4f electrons held in the core, so their moment and levels are left out. Its PAW file is pslibrary's, regenerated with an added f projector that was set by agreement with VASP.", "Tm's empty 4f level may really lie below the conduction band, and narrow the gap.", "In a compound of low-spin Fe, Co or Ni without moments, the gap in r²SCAN+U can be too wide as well as too narrow."], "caution": "Some of these results are doubtful; see the notes after them.", "structure": {"cell": {"a": 5.397, "b": 7.281, "c": 5.057}, "sites": [["Tm", "4c", 0.0756, 0.25, 0.4783], ["Co", "4a", 0, 0, 0], ["O", "4c", 0.468, 0.25, 0.6068], ["O", "8d", 0.1968, 0.553, 0.6901]], "relaxed_in": "r²SCAN+U (U = 2.3 eV on Co)", "starting_structure": "a measured one from the Crystallography Open Database"}, "values": {"electron_mass_mₑ": 1.5, "electron_masses_by_direction_mₑ": {"along a": 1.0, "along c": 1.0, "along b": 20}, "electron_density_of_states_mass_mₑ": 3.4, "effective_density_of_conduction_states_at_300_K_per_cm3": 1.6e+20, "conduction_bottom_at": "Γ", "distance_to_the_next_conduction_band_eV": 0.0, "hole_mass_mₑ": 5.9, "hole_masses_by_direction_mₑ": {"along a": 4.2, "along b": 6.6, "along c": 8.3}, "hole_density_of_states_mass_mₑ": 15, "effective_density_of_valence_states_at_300_K_per_cm3": 1.4e+21, "valence_top_at": "zone-boundary point k = (0.5, 0, 0.5)", "distance_to_the_next_valence_band_eV": 0.0}, "ground_state": {"method": "r²SCAN+U", "program": "our DFT code", "energy_above_hull_meV_per_atom": 1, "magnetic_order_without_4f_moments": "none"}, "notes_on_the_results": {"notes": ["Two bands meet at the valence top, to within 5 meV."], "on_the_method": {"known_error": "We have no test on bands as narrow as its holes', whose masses depend strongly on the functional and the U, and whose real carriers often hop as small polarons."}}, "run_times": {"this_property": ["Our DFT code, r²SCAN+U single point with band energies, 5 runs (20 atoms, 200 k-points): from 12 s (bands at 60 k-points) to 30 s (bands at 320 k-points) on 16 vCPUs (AMD EPYC), summing to 2.0 min.", "Our DFT code, r²SCAN+U single point with band energies (20 atoms, 200 k-points, bands at 1 k-point): 22 s on 4 vCPUs (AMD EPYC).", "BoltzTraP2, band interpolation and Boltzmann transport (20 atoms, 12 bands, 549 irreducible k-points): 7 s on 4 vCPUs (AMD EPYC).", "Together these used 33 vCPU-minutes."]}}